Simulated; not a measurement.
{"formula": "Zr2IrGa2", "space_group": "P4/mnc", "property": "plasma frequency and Fermi velocity", "method": {"name": "r²SCAN", "program": "The DFT code and BoltzTraP2 26.3.1", "known_error": "In our tests on 28 metals, its plasma frequencies missed the measured ones by 13% in the median and were mostly too high, most of all in the magnets Fe and FeSn, at 1.7 and 2.6 times the measured."}, "notes": ["BoltzTraP2 interpolated the bands from 396 irreducible k-points. The sums over the Fermi surface are at 300 K, without spin–orbit coupling. The plasma frequency is Drude's, unscreened. All electrons are taken to have one mean free path λ, which isn't calculated. Correlations that make electrons heavier are left out."], "caution": "Some of these results are doubtful; see the notes after them.", "values": {"plasma_frequency_eV": 1.46, "rms_fermi_velocity_1e5_m_per_s": 2.95, "resistivity_times_mean_free_path_1e-16_ohm_m2": 77.9, "lowest_plasma_frequency_eV": 1.32, "highest_plasma_frequency_eV": 1.71, "resistivity_times_mean_free_path_along_best_axis_1e-16_ohm_m2": 65.1, "resistivity_times_mean_free_path_along_worst_axis_1e-16_ohm_m2": 86.4}, "structure": {"cell": {"a": 6.628, "c": 7.989}, "sites": [["Zr", "8h", 0.1705, 0.3251, 0], ["Ir", "4e", 0, 0, 0.2962], ["Ga", "8g", 0.1335, 0.6335, 0.25]], "relaxed_in": "r²SCAN", "starting_structure": "a calculated one from the Alexandria database"}, "ground_state": {"method": "r²SCAN", "program": "dft", "energy_above_hull_meV_per_atom": 17, "magnetic_order": "none"}, "notes_on_the_results": {"notes": ["The plasma frequency is 1.32 eV in the ab plane and 1.71 along c, with a root mean square of 1.46. On their own k-mesh, these sums have 0.17 states per eV and atom at the Fermi level.", "The resistivity times λ is 86.4 × 10⁻¹⁶ Ω m² in the ab plane and 65.1 along c, with a harmonic mean of 77.9.", "In this method it has few carriers, whose number rests on a slight overlap of the bands, so these figures are only rough."]}, "run_times": {"this_property": ["r²SCAN single point with band energies, 7 runs (20 atoms, 150 k-points): from 11 s (bands at 30 k-points) to 50 s (bands at 320 k-points) on 16 vCPUs (AMD EPYC), summing to 4.3 min.", "BoltzTraP2, band interpolation and Boltzmann transport, 4 runs (20 atoms): from 2 s (7 bands, 30 irreducible k-points) to 3 s (8 bands, 396 irreducible k-points) on 4 vCPUs (Intel Xeon), summing to 9 s.", "Together these used 69 vCPU-minutes."]}}